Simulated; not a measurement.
{"formula": "Ag4MgO6", "space_group": "R-3m", "property": "elastic stiffness", "method": {"name": "r²SCAN, from the stresses under strains of about 1% with the atoms relaxed, at 0 K", "program": "dft", "known_error": "In our tests of r²SCAN on semiconductors and insulators without moments, the bulk modulus was typically 6% from the measured one (167 crystals), and the shear modulus 4%, mostly too high (57). The strained cells have tetrahedra with Blöchl's correction."}, "notes": ["The constants are the independent ones, in Voigt's notation, with x along a and y in the plane of a and b.", "The first three moduli are a polycrystal's, as Hill's means of Reuss's and Voigt's bounds, and they give the sound speeds and the Debye temperature. The hydrostatic bulk modulus is a single crystal's, in the limit of zero pressure. The minimum conductivity is Cahill's estimate of what vibrations alone would carry in the same solid fully disordered, at high temperature, and isn't the crystal's.", "An elastically stable crystal can still have unstable vibrations."], "caution": "Some of these results are doubtful; see the notes after them.", "values": {"bulk_modulus_GPa": 65.8, "shear_modulus_GPa": 16.4, "young_modulus_GPa": 45.4, "poisson_ratio": 0.38, "elastically_stable": true, "elastic_constants_GPa": {"C11": 111, "C12": 69.3, "C13": 47.9, "C33": 69.9, "C44": 24.3, "C14": 17.3}, "density_g_per_cm3": 5.22, "hydrostatic_bulk_modulus_GPa": 62.4, "bulk_modulus_bounds_GPa": [62.4, 69.2], "shear_modulus_bounds_GPa": [10.4, 22.4], "universal_anisotropy_index": 5.9, "bulk_over_shear_modulus": 4.01, "young_moduli_along_x_y_z_GPa": [30.0, 30.0, 44.5], "linear_compressibilities_along_x_y_z_per_TPa": [2.74, 2.74, 10.6], "longitudinal_sound_speed_km_per_s": 4.1, "transverse_sound_speed_km_per_s": 1.77, "mean_sound_speed_km_per_s": 2.0, "debye_temperature_K": 237, "minimum_lattice_thermal_conductivity_W_per_m_K": 0.67}, "structure": {"cell": {"a": 6.737, "c": 13.396}, "sites": [["Ag", "3a", 0, 0, 0], ["Ag", "9e", 0.5, 0, 0], ["Mg", "3b", 0, 0, 0.5], ["O", "18h", 0.1371, 0.8629, 0.6004]], "relaxed_in": "r²SCAN", "starting_structure": "a calculated one from the Materials Project"}, "ground_state": {"method": "r²SCAN", "program": "dft", "energy_above_hull_meV_per_atom": 88, "magnetic_order": "none"}, "notes_on_the_results": {"notes": ["The crystal is so anisotropic that its polycrystal's shear modulus, and what follows from that, is only a rough guide.", "The remaining notes are on the crystal's structure and ground state.", "In r²SCAN, a gap as narrow as this crystal's is often half the real one, or less."]}, "run_times": {"this_property": ["r²SCAN relaxation in a fixed cell for the elastic constants, 4 runs (11 atoms, 12×12×12 k-mesh, 4 steps): 20 to 59 s each on 16 vCPUs, summing to 2.5 min."]}}